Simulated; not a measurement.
{"formula": "V5Sn", "space_group": "Cmmm", "property": "orbital make-up of the electronic states", "method": {"name": "r²SCAN, with Löwdin's projections of the states", "program": "our DFT code", "known_error": "In our tests on 61 crystals, our DFT code and VASP agreed within 0.05 eV on a centre and 1 point on a share nine times in ten, but another choice of orbitals often changes a share by 10 to 60% of itself, and typically moves a centre by 0.1 eV, or by 0.3 for an early metal's d and 0.7 for a metal's p."}, "notes": ["Our DFT code projects the states on free atoms' orbitals, made orthogonal by Löwdin's method, and our own script averages over energy, so counts and shares are approximate.", "A shell's centre is the mean energy of the middle 80% of its filled states, over all its element's atoms, and its marks are the means around their 10% and 90% points. Its count includes its share of the bonds, so a formally empty shell has one too.", "Energies are from the Fermi level, and states are counted down to −17 eV. A shell may have gaps between its marks, so its centre is a mean and needn't be a level. Weight in a distant band can pull a mark far out, and the centre too.", "Densities of states are of both spins, and are converged to about 5%, except beside narrow peaks and in dips. Those at the Fermi level are averaged over about 0.1 eV, so beside a steep edge they take in its tail.", "The rest of the states lies in shells that aren't named, such as most elements' outer s, or in no orbital, as between the atoms. Most metals' empty p shells aren't projected on, so their neighbours' counts and shares take in part of that weight.", "These states are calculated without spin–orbit coupling, which would split Sn 5p."], "caution": "The crystal's structure or ground state is in some doubt; see the notes after the results.", "values": {"filled_shells": {"V 3d": {"electrons_per_atom": 4.0, "centre_eV": -1.61, "lower_mark_eV": -3.3, "upper_mark_eV": -0.5}, "Sn 5s": {"electrons_per_atom": 1.3, "centre_eV": -8.68, "lower_mark_eV": -10.3, "upper_mark_eV": -4.8}, "Sn 5p": {"electrons_per_atom": 3.2, "centre_eV": -3.73, "lower_mark_eV": -6.2, "upper_mark_eV": -1.4}}, "states_at_the_fermi_level_per_eV_per_atom": 0.92, "mean_states_per_eV_per_atom_in_ranges_from_the_fermi_level": {"−1.5 to 0 eV": 1.29, "−0.3 to 0 eV": 0.81, "0 to 0.3 eV": 0.88, "0 to 1.5 eV": 0.95}, "shares_at_the_fermi_level_percent": {"V 3d": 91, "Sn 5p": 2, "the rest": 7}, "states_at_the_fermi_level_per_eV_per_atom_of_its_element": {"V 3d": 1.01, "Sn 5s": 0.01, "Sn 5p": 0.091}}, "structure": {"cell": {"a": 4.355, "b": 12.629, "c": 3.191}, "sites": [["V", "2a", 0, 0, 0], ["V", "4i", 0, 0.319, 0], ["V", "4j", 0, 0.163, 0.5], ["Sn", "2c", 0.5, 0, 0.5]], "relaxed_in": "r²SCAN", "starting_structure": "a calculated one from the Alexandria database"}, "ground_state": {"method": "r²SCAN", "program": "our DFT code", "energy_above_hull_meV_per_atom": 37, "magnetic_order": "antiferromagnetic"}, "notes_on_the_results": {"notes": ["Within 1.5 eV of the Fermi level the density of states, per eV and atom and averaged over about 0.1 eV, is highest (2.03) at −1.30 eV. It stays above half of that from −1.88 to −0.63 eV. Within 1.5 eV of the Fermi level it is lowest (0.61) at −0.30 eV.", "The remaining notes are on the crystal's structure and ground state.", "DFT often gives a metal weak moments that the real one lacks, so this one's may not be real."]}, "run_times": {"this_property": ["Our DFT code, r²SCAN single point with density of states (12 atoms, 9×9×9 k-mesh, 16×16×16 k-mesh for the density of states, spin-polarised): 72 s on 16 vCPUs (AMD EPYC)."]}}